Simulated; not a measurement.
{"formula": "MgO", "space_group": "Fm-3m", "property": "a dopant's or impurity's charge states, levels and formation energy", "of": {"defect": "Zn on Mg's site"}, "series": ["Guests on Mg's site in MgO (Fm-3m)", "Zn on Mg's site in different crystals"], "results": {"r²SCAN": {"method": {"name": "r²SCAN supercell at one k-point, searched from several starting structures in PBEsol, corrected for its size, and set against HSE06's band edges, with the energies of the states that are stable or nearly so from a larger supercell of 160 atoms", "program": "VASP 6.6.1 for the supercells and the alignment of the band edges, and our DFT code for the host's permittivities, gap in HSE06 and competing phases, with our own scripts for the search, the relaxations and the size correction", "known_error": "As it's run here, against 16 measured levels of s and p elements on a site (12 in Si or Ge), this method was 0.09 eV off on average, or 7% of the gap (34% at worst), where guessing mid-gap is 31% off. That passed our mark. It gave no value for 2 more. The tests of the method as it's run here weren't blind: the calculation, and our rules for which values count, were refined after results on those cases had been seen, though nothing was fitted to them. Localised holes have come out as much as 0.8 eV too deep, which for Zn in Ga₂O₃ was 108% of the measured depth. Formation energies were checked only for 8 interstitial 3d metals in Si, and were 0.43 eV (16%) from measured ones on average, and mostly too low.", "formation_energies": "They are VASP's, all lowered by 0.11 eV, which is our DFT code's difference from it on single points at a charge of 0, each with its own elements. That is because VASP's PAW files here are lighter."}, "values": {"host_band_gap_in_HSE06_eV": 6.54, "stable_charges": [1, 0], "transition_levels": [{"charges": "+1/0", "rests_on": "the carrier's orbital in the distorted cell without it, which avoids self-interaction", "above_valence_band_eV": 0.94, "below_conduction_band_eV": 5.6, "kind": "hole localised at the defect"}], "formation_energy_with_fermi_level_at_valence_band_top_eV": {"+1": -0.76, "0": 0.18, "-1": 7.28}, "formation_energy_with_fermi_level_in_mid_gap_eV": 0.18, "growth_for_these_energies": {"favours_the_defect": "most", "chemical_potentials_from_elements_at_0_K_eV": {"Zn": 0.0, "Mg": -2.66}, "in_equilibrium_with": ["solid ZnO from the Materials Project"]}, "unpaired_electrons": {"+1": 1, "0": 0}}, "bader_charges": {"method": "Bader's partition of r²SCAN's density in our DFT code, on VASP's structures and spins, in units of e. They are usually much smaller than formal charges.", "by_the_cell's_charge": {"0": {"guest": 1.3, "atom_that_it_replaces": 1.74, "nearest_neighbours": [{"element": "O", "count": 6, "mean_charge": -1.67, "in_the_perfect_crystal": -1.74}]}}}, "second_code": {"method": "Our DFT code repeated the stable states in r²SCAN as single points on VASP's structures and spins, with its own PAW files and its own energies of the elements. It then searched each for a lower electronic state, with the spin free and the atoms held. The structures, the band edges, any change in a larger supercell and any hydrogen-like estimate are taken from the first calculation, so those aren't checked. For a localised carrier only the closed shell at its structure was repeated, since its energy is taken from that.", "levels_above_valence_band": {"(+1/0)": {"VASP_eV": 0.94, "dft_eV": 0.92, "difference_as_percent_of_the_gap": -0.2}}, "formation_energy_from_the_elements_in_mid_gap": {"VASP_eV": 2.95, "dft_eV": 2.84, "difference_as_percent": -3.6}, "search_by_charge": {"0": "It found no state more than 0.05 eV lower."}}}, "HSE06": {"method": {"name": "HSE06 supercell at one k-point, with the atoms relaxed from where r²SCAN left them after a search in PBEsol, and also from where the other hybrid did, and corrected for its size, with r²SCAN's changes of energy in a larger supercell of 160 atoms", "program": "Our DFT code, after the semilocal runs in VASP 6.6.1, with our own scripts for the search, the relaxations and the size correction", "known_error": "As it's run here, against 18 measured levels of s and p elements on a site (13 in Si or Ge), this method was 0.08 eV off on average, or 9% of the gap (36% at worst), and mostly too high, where guessing mid-gap is 32% off. That passed our mark. The tests of the method as it's run here weren't blind: the calculation, and our rules for which values count, were refined after results on those cases had been seen, though nothing was fitted to them. It usually binds a localised hole less deeply than the study in r²SCAN does."}, "values": {"stable_charges": null, "transition_levels": null}}, "DD-RSH-CAM": {"method": {"name": "DD-RSH-CAM supercell at one k-point, with the atoms relaxed from where r²SCAN left them after a search in PBEsol, and corrected for its size, with r²SCAN's changes of energy in a larger supercell of 160 atoms", "program": "Our DFT code, after the semilocal runs in VASP 6.6.1, with our own scripts for the search, the relaxations and the size correction", "known_error": "As it's run here, against 16 measured levels of s and p elements on a site (13 in Si or Ge), this method was 0.10 eV off on average, or 10% of the gap (42% at worst), and mostly too high, where guessing mid-gap is 31% off. That passed our mark. It gave no value for 2 more. The tests of the method as it's run here weren't blind: the calculation, and our rules for which values count, were refined after results on those cases had been seen, though nothing was fitted to them. Localised holes have come out over 1 eV too deep, which for Li in MgO is over 150% of the measured depth."}, "values": {"host_band_gap_eV": 8.53, "stable_charges": [1, 0], "transition_levels": [{"charges": "+1/0", "above_valence_band_eV": 1.14, "below_conduction_band_eV": 7.39}], "capture_of_a_carrier": {"charge_before": 1, "captures": "electron", "zero_phonon_line_eV": 7.39, "relaxation_energy_eV": 1.38, "mean_phonon_energy_meV": 66, "huang_rhys_factor": 21.0, "classical_barrier_to_nonradiative_capture_eV": 6.54, "emission_peak_if_radiative_eV": 6.01, "emission_width_at_300_K_eV": 0.77}}}}, "agreement": "The functionals r²SCAN and DD-RSH-CAM agree that this defect can turn positive (a donor level), and that it is stable at a charge of +1 and 0. A level counts here however deep it is, and needn't dope the crystal. The defect has no settled list of charges in HSE06. The one level that can be compared is (+1/0): r²SCAN and DD-RSH-CAM put it 14% and 13% of the way up their gaps, and differ by 1% of the gap. Levels that aren't settled in HSE06 are left out of this comparison, and may differ more. These results aren't independent: the hybrids start from r²SCAN's structures and spins, or from each other's, and try no other charge, and r²SCAN takes HSE06's band edges.", "formation_energy_from_the_elements_in_mid_gap": {"about": "The guest comes from its element at 0 K, and any atom that it replaces returns to its own, so no compound limits their chemical potentials. The Fermi level is in the middle of HSE06's gap, and each method has its own lowest charge there. The elements have r²SCAN's structures and magnetic orders in each method, but for weak moments and moves worth under 0.05 eV, and any change that r²SCAN found in a larger supercell is added in each. Unless it's noted otherwise, the r²SCAN and rev-vdW-DF2 values are VASP's, shifted by our DFT code's difference from it on single points in r²SCAN. The HSE06 value comes from the same code and supercells as its levels, with no dispersion forces. The rev-vdW-DF2 value comes from single points in VASP on r²SCAN's structures and spins, at each charge within 0.5 eV of the lowest in r²SCAN. HSE06's and rev-vdW-DF2's formation energies haven't been checked against measurements.", "r²SCAN": {"program": "VASP, shifted towards our DFT code", "charge": 0, "energy_eV": 2.84}, "HSE06": {"no_value": "It isn't settled in this method."}, "rev-vdW-DF2": {"program": "VASP, shifted towards our DFT code", "charge": 0, "energy_eV": 2.9}, "agreement": {"on_the_sign": "they agree", "spread_eV": 0.06, "spread_as_percent_of_the_mean_size": 2}}, "explaining_quantities": {"about": "These are for the first supercell, and the charges that came out stable, except those whose energy is only an estimate. Each functional relaxes from the last one's structure, and stops once it's predicted to gain under 8 meV more (16 in r²SCAN, after its first step), so distances may be a few hundredths of an Å off its own minimum, or still the last one's. One k-point can split bonds that should be equal, by as much as 6% for a soft centre in a narrow gap, and so a splitting of that size doesn't show a real distortion. A guest's move off its site may be false too. Orbitals are Kohn–Sham ones at the supercell's one k-point, which misses the band edges, and count from that functional's own valence-band top with no correction for the cell's charge, so they aren't transition levels. The nearest atoms needn't all be bonded.", "host_band_edges_on_r²SCAN's_structure_with_the_mean_potentials_aligned": {"r²SCAN": {"valence_band_top_eV": 0.0, "conduction_band_bottom_eV": 5.66}, "HSE06": {"valence_band_top_eV": -0.84, "conduction_band_bottom_eV": 5.7}}, "host_static_permittivity_in_r²SCAN_principal_values": [9.8, 9.8, 9.8], "r²SCAN": {"moments_and_shares": "within VASP's atomic spheres", "nearest_atoms_of_the_replaced_atom_Å": {"O": [2.1, 2.1, 2.1, 2.1, 2.1, 2.1]}, "by_charge": {"+1": {"nearest_atoms_Å": {"O": [2.02, 2.02, 2.02, 2.02, 2.14, 2.14]}, "guest_off_its_site_Å": 0.0, "largest_move_of_a_host_atom_Å": 0.08, "percent_of_the_trapped_carrier_on_the_guest": 35}, "0": {"no_atom_moved_in_this_functional": true, "nearest_atoms_Å": {"O": [2.13, 2.13, 2.13, 2.13, 2.13, 2.13]}, "guest_off_its_site_Å": 0.0, "largest_move_of_a_host_atom_Å": 0.03, "the_cell's_moment_μB": 0, "highest_filled_orbital": {"eV": 0.04, "percent_on_the_guest": 20}, "lowest_empty_orbital": {"eV": 6.14, "percent_on_the_guest": 12}}}}, "HSE06": {"moments_and_shares": "Hirshfeld's and Voronoi's, in our DFT code", "nearest_atoms_of_the_replaced_atom_Å": {"O": [2.1, 2.1, 2.1, 2.1, 2.1, 2.1]}, "by_charge": {"0": {"is_settled": false, "no_atom_moved_in_this_functional": true, "nearest_atoms_Å": {"O": [2.13, 2.13, 2.13, 2.13, 2.13, 2.13]}, "guest_off_its_site_Å": 0.0, "largest_move_of_a_host_atom_Å": 0.03, "the_cell's_moment_μB": 0, "highest_filled_orbital": {"eV": -0.08, "percent_on_the_guest": 7}, "lowest_empty_orbital": {"eV": 7.09, "percent_on_the_guest": 6}}}}, "DD-RSH-CAM": {"moments_and_shares": "Hirshfeld's and Voronoi's, in our DFT code", "nearest_atoms_of_the_replaced_atom_Å": {"O": [2.1, 2.1, 2.1, 2.1, 2.1, 2.1]}, "by_charge": {"+1": {"nearest_atoms_Å": {"O": [1.99, 2.09, 2.1, 2.1, 2.1, 2.24]}, "guest_off_its_site_Å": 0.15, "largest_move_of_a_host_atom_Å": 0.17, "the_cell's_moment_μB": 1, "moment_on_the_guest_μB": 0.03, "highest_filled_orbital": {"eV": -0.17, "percent_on_the_guest": 5}, "lowest_empty_orbital": {"eV": 3.46, "percent_on_the_guest": 6}}, "0": {"nearest_atoms_Å": {"O": [2.12, 2.12, 2.12, 2.12, 2.12, 2.12]}, "guest_off_its_site_Å": 0.0, "largest_move_of_a_host_atom_Å": 0.02, "the_cell's_moment_μB": 0, "highest_filled_orbital": {"eV": -0.12, "percent_on_the_guest": 2}, "lowest_empty_orbital": {"eV": 9.18, "percent_on_the_guest": 4}}}}}, "structure": {"host": {"relaxed_in": "r²SCAN", "relaxed_by": "our DFT code", "cell": {"a": 4.204}, "sites": [["Mg", "4a", 0, 0, 0], ["O", "4b", 0.5, 0.5, 0.5]], "starting_structure": "a measured one from the Crystallography Open Database"}, "defect_in_r²SCAN": {"supercell_vectors_Å": [[-6.306, 4.204, 6.306], [-6.306, -6.306, 4.204], [6.306, 4.204, 6.306]], "the_16_nearest_atoms_from_the_guest_by_charge_Å": {"+1": [["O", -2.02, 0.0, 0.0], ["O", 0.0, 2.02, 0.0], ["O", 0.0, -2.02, 0.0], ["O", 2.02, 0.0, 0.0], ["O", 0.0, 0.0, 2.14], ["O", 0.0, 0.0, -2.14], ["Mg", 2.11, 2.11, 0.0], ["Mg", -2.11, -2.11, 0.0], ["Mg", 0.0, 2.09, 2.13], ["Mg", 0.0, -2.09, -2.13], ["Mg", -2.11, 2.11, 0.0], ["Mg", -2.1, 0.0, 2.13], ["Mg", 2.1, 0.0, 2.13], ["Mg", 0.0, -2.09, 2.13], ["Mg", 2.1, 0.0, -2.13], ["Mg", 2.12, -2.11, 0.0]], "0": [["O", 2.13, 0.0, 0.0], ["O", 0.0, 0.0, 2.13], ["O", -2.13, 0.0, 0.0], ["O", 0.0, 2.13, 0.0], ["O", 0.0, -2.13, 0.0], ["O", 0.0, 0.0, -2.13], ["Mg", 0.0, 2.1, 2.1], ["Mg", -2.1, 0.0, 2.1], ["Mg", 0.0, -2.1, -2.1], ["Mg", 0.0, -2.1, 2.1], ["Mg", -2.1, -2.1, 0.0], ["Mg", 2.1, 2.1, 0.0], ["Mg", 2.1, -2.1, 0.0], ["Mg", 0.0, 2.1, -2.1], ["Mg", -2.1, 0.0, -2.1], ["Mg", -2.1, 2.1, 0.0]]}}}, "notes": {"on all the methods": ["Charges from +2 to −2 were calculated, in a supercell of 78 atoms whose images lie 9.9 Å apart. There, at one mean-value k-point, away from Γ, VASP relaxed 18 defect structures with PBEsol, and then, with r²SCAN, the best at each charge that the defect held. A relaxation stops, often at its first step in the second functional, once it is predicted to gain under 4 meV more in the first or 8 meV in the second (16 after its first step), and that gain is counted. One that runs out of steps may have up to 50 meV left. The size correction (after Kumagai and Oba) uses a static permittivity of 9.8. Of the structures in PBEsol, 4 began from random distortions, at a charge of 0. Where PBEsol left other forms near the best there, the lowest few were relaxed in r²SCAN too. That stage found no clearly lower state that is counted.", "An electron that might trap itself beside it wasn't sought.", "Every value leaves out spin–orbit coupling, which in r²SCAN hardly changes the host's gap.", "The host was relaxed with its symmetry kept. On a coarser k-mesh that both codes took, VASP's gap with the supercell's PAW files differs from our DFT code's in HSE06 by −0.033 eV (−0.5%), and in DD-RSH-CAM by −0.105 eV (−1.2%). The conduction-band bottom is set by our DFT code's gap, so depths below it from VASP's cells would change by as much against VASP's own.", "DD-RSH-CAM's share of exact exchange comes from the electronic permittivity in r²SCAN, and wasn't made self-consistent. Fitted to the screening in the random-phase approximation on r²SCAN's bands, its inverse range is 1.47 Å⁻¹.", "The search can still miss a lower structure. In 91 settled defects of a random sample, twelve further random starting structures at each charge that they held lowered the least energy at some Fermi level by over 0.1 eV in 11, in r²SCAN's first supercell. The median of those falls was 0.4 eV (17% of the gap), and the largest 1.9 eV. Counting unstable charges too, 27 of 424 states fell by over 0.1 eV. This record's values include no such further random structures.", "To scale any error here, 0.1 eV is 1.5% of this crystal's gap in HSE06. The tests and other runs of ours that the methods' notes cite mostly used earlier builds of the programs."], "on r²SCAN": ["Aligned by the mean electrostatic potential, HSE06's valence-band top lies 0.84 eV below r²SCAN's, and its conduction-band bottom 0.04 eV above r²SCAN's, whose gap is 5.66 eV with the supercell's settings. Unless it is said below, a deep level stays put while those edges move, so its depth changes by that edge's shift.", "With r²SCAN, VASP also relaxed the states that are stable or nearly so in a larger supercell, of 160 atoms whose images lie 12.6 Å apart, and corrected them likewise. That changed their energies by 0.00 eV at +1 with the hole trapped and 0.00 eV at 0. The results include those changes, while the structures and the relaxation that follows a capture are the first cell's. Any other charge takes the change of the nearest one that was repeated without a trapped carrier. Counting from the valence-band top, the first cell alone gave (+1/0) at 0.94 eV.", "At the level (+1/0) the hole is localised on and around one Zn (one with 6 O neighbours). Its energy is taken from the orbital that it empties, in the distorted cell with that orbital filled, since r²SCAN would spread it out, and moves with the valence-band top from r²SCAN to HSE06.", "At a charge of 0, it has 6 O at 2.13 Å, where Mg had 6 O at 2.10 Å. At a charge of +1 the defect has the localised hole. 35% of its orbital is on one Zn, with 56% in all on four O nearby. The Zn's 6 bonds to O, of 2.13 Å, change by between −0.11 and +0.01 Å.", "The following capture's numbers are only for information, and aren't settled, since the carrier is loosely trapped, and in an earlier test in GaN such a one's emission came out 0.8 eV too low, or 23% of its gap. At a charge of +1 the defect can capture an electron from the conduction-band bottom, which frees 5.60 eV. The atoms then move, by 1.1 amu^½ Å in mass-weighted distance, and give 1.07 eV to phonons, so the emission peaks at 4.53 eV. Of that relaxation, 0.50 eV is the correction for the cell's size, mostly for the ions' polarisation beyond it. The motion and its forces are only those within the cell. By the forces that set off that motion, the phonons' mean energy is 73 meV, and so the Huang–Rhys factor is 15. That makes the band 0.66 eV wide at half its height in the cold, and 0.70 eV at 300 K. The two states' parabolas cross 4.8 eV up, which is the classical barrier to capture without light. Any error in HSE06's gap passes into these energies.", "By this method a hole also traps itself in the perfect crystal, by 0.33 eV, so no more than the rest of its depth binds it to the defect.", "With the Fermi level at the valence-band top, the formation energy is 14.47 eV at a charge of −2. By these runs that charge is never stable, and in a larger cell the defect may not keep it.", "O₂ is taken as no richer than at 1000 K and 1 bar, and all else is at 0 K. With the Fermi level less than 0.76 eV above the valence-band top its energy is below zero, so it would form until it had pushed the Fermi level back.", "At a charge of −1, where it isn't stable, the last carriers may be the band's own, which only so small a cell holds near the defect. In GaN, two holes that spread as far over their neighbours as this one still came out about 0.2 eV too deep, or 6% of its gap, in the larger supercell. HSE06 often makes so wide a gap too narrow, by a few tenths of an eV or, in the widest, by over 2 eV, so levels may lie further from one edge or both than is given, and one just inside the true gap may be missed. The edges' error also passes into the formation energies of charged states, and of those with a shallow or localised carrier.", "The chemical potentials rest on energies at 0 K in r²SCAN, by our DFT code, of the elements, the host and any competing phases, each relaxed within its symmetry and searched for lower magnetic states in small cells. Those phases were picked from lists of known and predicted crystals by earlier calculations and learned potentials' estimates, so one may have been missed. Unmeasured cells that seem to be only the host with a little of the guest weren't counted.", "The formation energy depends only on the difference between the two chemical potentials, and other pairs may give the same.", "Only the nearest neighbours are listed, so longer bonds may be left out."], "on HSE06": ["Our DFT code then relaxed the perfect cell and six of the defect's structures in HSE06, on the same lattice. The perfect cell's atoms hardly moved. The valence-band top is the perfect cell's highest level, moved by HSE06's step from its k-point to the true top, and the gap of 6.5 eV is HSE06's by our DFT code.", "At each structure's end our DFT code searched for a lower electronic state, with the net spin free. The atoms were held in that search, so it can miss a state that is lower only once they have moved. For the states that count it found none more than 0.03 eV lower.", "At a charge of +1 the defect was also relaxed from the structure and spin that it has in DD-RSH-CAM, which gave no clearly lower state that it holds tightly.", "With r²SCAN, VASP also relaxed the states that are stable or nearly so in a larger supercell, of 160 atoms whose images lie 12.6 Å apart, and corrected them likewise. That changed their energies by 0.00 eV at +1 and 0.00 eV at 0. HSE06 wasn't run in that cell, and its energies at those charges are given the same changes. Any other charge takes the change of the nearest one that was repeated without a trapped carrier. Where its own hole is spread and not trapped, that state takes the change of the one without it.", "Its levels in HSE06 aren't settled, since the study in r²SCAN, with self-interaction taken out, traps a hole on it, and the hybrid binds it less than that study does, and by under 0.6 eV if at all, starting from a structure from that study.", "Counting from the valence-band top, the study from r²SCAN's energies, in the same gap, has (+1/0) at 0.94 eV. That study's energy at a charge of +1 isn't plain r²SCAN's, whose self-interaction tends to spread a carrier. The trapped hole's energy is taken from its orbital, as calculated in the same structure without that carrier.", "These further numbers aren't settled. By HSE06's own states, at +1, 0, −1 and −2, (+1/0) lies 0.04 eV above the valence-band top."], "on DD-RSH-CAM": ["Our DFT code then relaxed the perfect cell and five of the defect's structures in DD-RSH-CAM, on the same lattice. The perfect cell's atoms hardly moved. The valence-band top is the perfect cell's highest level, moved by DD-RSH-CAM's step from its k-point to the true top, and the gap of 8.5 eV is DD-RSH-CAM's by our DFT code. DD-RSH-CAM's share of exact exchange falls from 100% at short range to 33% at long range, which is the inverse of the crystal's electronic permittivity, and is half way between at 0.3 Å.", "At each structure's end our DFT code searched for a lower electronic state, with the net spin free. The atoms were held in that search, so it can miss a state that is lower only once they have moved. For the states that count it found none more than 0.03 eV lower.", "With r²SCAN, VASP also relaxed the states that are stable or nearly so in a larger supercell, of 160 atoms whose images lie 12.6 Å apart, and corrected them likewise. That changed their energies by 0.00 eV at +1 and 0.00 eV at 0. DD-RSH-CAM wasn't run in that cell, and its energies at those charges are given the same changes. Any other charge takes the change of the nearest one that was repeated without a trapped carrier. Where its own hole is spread and not trapped, that state takes the change of the one without it.", "As the Fermi level rises through the gap, the defect's charge goes from +1 to 0. (+1/0) lies 1.14 eV above the valence-band top and 7.39 eV below the conduction-band bottom. No negative state was found to be stable in the gap (though the crossing (0/−1) lies only 0.11 eV inside the conduction band).", "Counting from the valence-band top, the study from r²SCAN's energies, in HSE06's gap of 6.5 eV, has (+1/0) at 0.94 eV. That puts (+1/0) 5.60 eV below HSE06's conduction-band bottom. That study's energy at a charge of +1 isn't plain r²SCAN's, whose self-interaction tends to spread a carrier. The trapped hole's energy is taken from its orbital, as calculated in the same structure without that carrier.", "At a charge of 0, it has 6 O at 2.12 Å, where Mg had 6 O at 2.10 Å. At a charge of +1, with one unpaired electron and 75% of the atoms' spin on one O, it has 6 O at 1.99 to 2.24 Å, where Mg had 6 O at 2.10 Å.", "The defect's own relaxation in DD-RSH-CAM gained 0.51 eV at +1, 0.00 eV at 0, 0.01 eV at −1 and 0.01 eV at −2. With self-interaction taken out, the study in r²SCAN traps a hole 0.94 eV from the valence-band top, at a charge of +1. Methods can differ by half an eV or more on such a carrier, even on one structure.", "At a charge of +1 the defect can capture an electron from the conduction-band bottom, which frees 7.39 eV. The atoms then move, by 1.7 amu^½ Å in mass-weighted distance, and give 1.38 eV to phonons, so the emission peaks at 6.01 eV. Of that relaxation, 0.51 eV is the correction for the cell's size, mostly for the ions' polarisation beyond it. The motion and its forces are only those within the cell. By the forces that set off that motion, the phonons' mean energy is 66 meV, and so the Huang–Rhys factor is 21. That makes the band 0.71 eV wide at half its height in the cold, and 0.77 eV at 300 K. The two states' parabolas cross 6.5 eV up, which is the classical barrier to capture without light. Any error in DD-RSH-CAM's gap passes into these energies. Stiff modes rule the phonons' mean energy, so the Huang–Rhys factor is a lower bound. This hybrid's light, as it's calculated here, wasn't checked against measurement.", "In our tests on oxides of Zn, Cd or main-group metals, DD-RSH-CAM's gap was usually wider than the measured one, in nine of them by 0.7 eV on average. So this gap may be too wide, and levels may lie nearer one edge or both than is given.", "The search can miss holes that are trapped on separate anions, and the hybrid was given a further start for them only where its notes say so, on one choice of atoms. So a state with several holes may lie lower than any here, by some tenths of an eV or more, which would move or add levels on the valence band's side.", "Only the nearest neighbours are listed, so longer bonds may be left out."]}, "run_times": ["HSE06 single point, with a search for lower states, in our DFT code (78 atoms): 170 s on 8 vCPUs (AMD EPYC).", "HSE06 relaxation, with a search for lower states, in our DFT code, 7 runs (78 atoms): 87 to 987 s each on 8 vCPUs (AMD EPYC, Intel Xeon).", "HSE06 band edges of the host in our DFT code (2 atoms): 5 s on 16 vCPUs (AMD EPYC).", "DD-RSH-CAM single point, with a search for lower states, in our DFT code, 2 runs (78 atoms): 150 to 275 s each on 8 vCPUs (AMD EPYC).", "DD-RSH-CAM relaxation, with a search for lower states, in our DFT code, 6 runs (78 atoms): 150 to 2,947 s each on 8 vCPUs (AMD EPYC).", "DD-RSH-CAM band edges of the host in our DFT code (2 atoms): 6 s on 16 vCPUs (AMD EPYC).", "r²SCAN single point, with a search for lower states, in our DFT code, 3 runs (78 atoms): 34 to 38 s each on 8 vCPUs (AMD EPYC).", "r²SCAN single point of a reference in our DFT code, 2 runs (2 atoms): 4 to 6 s each on 8 vCPUs (AMD EPYC)."]}